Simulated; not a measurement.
{"formula": "NdMgSn", "space_group": "I4/mmm", "property": "surface energy and work function", "of": {"face": "(1 0 1)", "terminations": ["Mg, with Nd at 0.71 Å beneath it as cut", "Nd, with Sn at 0.88 Å beneath it as cut"]}, "method": {"name": "r²SCAN on a slab", "program": "our DFT code", "known_error": "In our r²SCAN tests, work functions were 0.2 eV too low on average and up to 0.7 (37 faces of 16 crystals), and five elements' mean surface energies within 21% of measurement; compounds' are untested."}, "notes": ["The surface stress is rough: in our test on one face of a metal, it went from 0.8 to 1.9 N/m with the mesh and the thickness.", "The cut breaks 10.6 Nd–Mg (3.50 Å), 10.6 Nd–Sn (3.22 Å), 5.3 Mg–Mg (3.18 Å) and 5.3 Mg–Sn (3.12 Å) bonds per nm², for the two new faces together.", "The slab's two sides differ, so its energy and stress are their means, and any pair of numbers is in the order of the terminations.", "The slab is bare and stoichiometric. A learned potential (PET-OMat) chose its cut and starting positions, from which r²SCAN relaxed it, with its middle held. A reconstruction may have been missed, and no other thickness was tried.", "The values leave out spin–orbit coupling.", "The remaining notes are on the crystal's structure and ground state.", "Nd is calculated as trivalent, with its 4f electrons held in the core, so their moment and levels are left out. Its PAW file is pslibrary's, regenerated with an added f projector that was set by agreement with VASP.", "The ground state's values with spin–orbit coupling are our DFT code's without it, plus the changes that VASP finds in r²SCAN, since our DFT code can't add it with our PAW files that hold 4f electrons in the core."], "caution": "The crystal's structure or ground state is in some doubt; see the notes after the results.", "values": {"mean_surface_energy_J_per_m2": 1.26, "work_function_eV": [3.4, 2.63], "mean_tensile_surface_stress_averaged_over_directions_N_per_m": 0.5, "outer_atoms_move_out_from_slab_middle_A": [{"Mg": -0.14}, {"Nd": -0.28}]}, "structure": {"cell": {"a": 4.501, "c": 16.217}, "sites": [["Nd", "4e", 0, 0, 0.1649], ["Mg", "4c", 0, 0.5, 0], ["Sn", "4e", 0, 0, 0.3669]], "relaxed_in": "r²SCAN", "starting_structure": "a calculated one from the Materials Project", "slab": {"atoms": 24, "thickness_A": 17.3, "surface_cell": {"a": 4.5, "b": 8.71, "gamma": 105.0}}}, "ground_state": {"method": "r²SCAN", "program": "our DFT code", "energy_above_hull_meV_per_atom": 0, "magnetic_order_without_4f_moments": "none"}, "notes_on_the_results": {"notes": ["Another cut of this face gives 1.25 J/m².", "The remaining notes are on the crystal's structure and ground state.", "Learned potentials relaxed some other structures of this formula and put them higher, and DFT didn't calculate them, so one may still be lower."]}, "run_times": {"this_property": ["The learned potential PET-OMat, first guess at the structure, which DFT may not use (6 atoms): 8 s on 4 vCPUs (Intel Xeon).", "The learned potential PET-OMat, screening and relaxations of candidate slabs, 3 runs (at most 112 atoms): from 32 s (1 face) to 1.8 min (12 faces) on 16 vCPUs, summing to 3.1 min.", "Our DFT code, r²SCAN relaxation in a fixed cell, 5 runs (cell with vacuum): from 13 s (12 atoms, 64 k-points, 4 steps) to 1.7 min (48 atoms, 24 k-points, 4 steps) on 16 vCPUs (AMD EPYC), summing to 5.6 min.", "Our DFT code, r²SCAN single point, 4 runs: from 32 s (12 atoms, 144 k-points, cell with vacuum) to 80 s (6 atoms, 1,260 k-points) on 4 vCPUs (AMD EPYC), summing to 3.6 min.", "Our DFT code, r²SCAN single point, 6 runs: from 30 s (12 atoms, 720 k-points) to 1.7 min (48 atoms, 48 k-points, cell with vacuum) on 16 vCPUs (AMD EPYC), summing to 7.5 min.", "Together these used 4.6 vCPU-hours.", "These runs were for 5 cuts of its faces together."]}}